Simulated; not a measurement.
{"formula": "MgMoO4", "space_group": "P2/c", "property": "quasiparticle band gap", "method": {"name": "G₀W₀ from r²SCAN, without phonons or spin–orbit coupling, but for the values that name the coupling", "program": "dft", "known_error": "In our tests on 47 oxides of early transition metals, G₀W₀ from r²SCAN was nearly always too wide: by 0.3 eV on average against ten band gaps, and by 1.2 against 37 edges of absorption. With Ti, V or Cr that is probably partly because our basis is incomplete."}, "notes": ["For the gap with spin–orbit coupling, each band edge is moved as the coupling moves it in r²SCAN.", "Excitons absorb light below this gap: by some tens of meV in a covalent semiconductor, by up to several tenths of an eV in an oxide, and by 1 to 4 eV where molecular ions or separate groups, such as NO₂⁻ or VO₄³⁻, hold them.", "The DFT code gives the quasiparticle levels, and our own scripts extrapolate them in plane waves and k-points and interpolate them onto a denser mesh of k-points.", "Coordinates of k are in the reciprocal axes of the conventional cell."], "caution": "Some of these results are doubtful; see the notes after them.", "structure": {"cell": {"a": 4.691, "b": 5.701, "c": 4.884, "beta": 89.98}, "sites": [["Mg", "2e", 0, 0.177, 0.25], ["Mo", "2f", 0.5, 0.6895, 0.25], ["O", "4g", 0.2438, 0.1217, 0.5975], ["O", "4g", 0.2836, 0.3931, 0.0591]], "relaxed_in": "r²SCAN", "starting_structure": "a calculated one from the Materials Cloud three-dimensional crystals database, as copied in the data set Massive Atomic Diversity"}, "values": {"band_gap_eV": 4.35, "gap_type": "direct, or nearly so", "valence_top_at": "zone-boundary point k = (0, 0.5, 0)", "conduction_bottom_at": "zone-boundary point k = (0, 0.5, 0)", "least_direct_gap_eV": 4.35, "numerical_error_eV": 0.06, "quasiparticle_weight_at_valence_top": 0.74, "quasiparticle_weight_at_conduction_bottom": 0.78, "gap_between_the_same_states_in_r²SCAN_eV": 2.96, "gap_between_the_same_states_with_bare_exchange_eV": 13.1, "band_gap_with_spin_orbit_eV": 4.35, "least_direct_gap_with_spin_orbit_eV": 4.35}, "measured": ["Measured on MgMoO4 (C2/m): band gap 4.97 eV (single crystal, optical absorption edge).", "Measured on MgMoO4 (C2/m): optical gap 4.97 eV (the energy at which the edge's Urbach tails converge, from 100 to 500 K, by optical absorption, on a single crystal)."], "ground_state": {"method": "r²SCAN", "program": "dft", "energy_above_hull_meV_per_atom": 6, "band_gap_eV": 2.91, "magnetic_order": "none"}, "notes_on_the_results": {"notes": ["Other k-points, in another valley or along a flat band, lie so near an edge in energy that whether the gap is direct is too close to tell. Taken at face value, the valence band is 0.01 eV lower at the zone-boundary point k = (0.5, 0, 0) than at the zone-boundary point k = (0, 0.5, 0).", "In r²SCAN the valence-band top is at the zone-boundary point k = (0.5, 0, 0), where G₀W₀'s band is too near its own top to tell which is higher.", "On 32 k-points, with the screening and the empty bands cut off at 100 eV, G₀W₀'s gap is an unconverged 4.27 eV. Extrapolating the mesh, from 16 and 32 points, changes that by −0.01 eV. Extrapolating the basis, by runs with harder PAW files and cutoffs of up to 260 eV on a coarser mesh, and by a remainder that is fitted to higher cutoffs in small cells, changes it by +0.09 eV. The numerical error is about ±0.06 eV, mostly from the basis.", "Spin–orbit coupling changes r²SCAN's gap by under 0.02 eV.", "The remaining notes are on the crystal's structure and ground state.", "The crystal lies 6 meV per atom above another structure of this formula, a measured one (COD 2300504) in space group C2/m."]}, "run_times": {"this_property": ["G₀W₀@r²SCAN quasiparticle energies with their ground state, 6 runs (12 atoms): from 8 s (4 k-points, 345 bands, 100 eV screening cutoff) to 52 s (4 k-points, 1,291 bands, 260 eV screening cutoff) on 4 vCPUs (AMD EPYC), summing to 2.5 min.", "r²SCAN single point with band energies (12 atoms, 72 k-points, bands at 8 k-points): 8 s on 4 vCPUs (AMD EPYC).", "r²SCAN+SOC single point with band energies (12 atoms, 72 k-points, with a search for the band edges over many further k-points): 16 s on 16 vCPUs (Intel Xeon).", "Together these used 15 vCPU-minutes."]}}